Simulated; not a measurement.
{"formula": "TlNpGeO5", "space_group": "C2/c", "property": "refractive index and optical absorption", "method": {"name": "r²SCAN by independent particles, moved to HSE06's gap, without excitons, local fields, phonons or spin–orbit coupling", "program": "dft", "known_error": "We have no test on magnets, and in our tests on 54 other crystals with direct gaps over 1.2 eV, it missed the refractive index measured below the gap by 3% on average."}, "notes": ["Spin–orbit coupling, which is left out, splits a partly filled f shell, and may change the gap and this spectrum markedly.", "The onsets share the error of HSE06's gap. We have no test on such magnets, and in our tests on four magnetic dioxides of actinides HSE06 missed the measured gap by 0.3 eV on average.", "The remaining notes are on the crystal's structure and ground state.", "A partly filled 5f shell has several states in r²SCAN, and a calculation can end in one that is up to 0.1 eV per atom above the lowest, with another gap and another ranking of the magnetic orders.", "The ground state's moments on neptunium are the spins alone, without the orbital moments that spin–orbit coupling brings. The real moments on neptunium, and their order, may be quite different, or they may vanish.", "r²SCAN puts the filled 5f levels of neptunium too high and the empty ones too low, so the real gap may be much wider than r²SCAN's, as it was by 1.5 to 2 eV in our tests of three dioxides.", "The ground state's band edges weren't searched for again with spin–orbit coupling, so its gap with that may be too wide. The ground state's two gaps alone don't show whether spin–orbit coupling has inverted the bands.", "With spin–orbit coupling a gap in r²SCAN is usually too narrow, unless the bands are inverted, so it needn't be nearer the real one than the gap without.", "r²SCAN can choose the wrong magnetic order, or give one to a crystal that really has none."], "caution": "Some of these results are doubtful; see the notes after them.", "structure": {"cell": {"a": 7.375, "b": 9.851, "c": 7.943, "beta": 115.68}, "sites": [["Tl", "4e", 0, 0.333, 0.25], ["Np", "4a", 0, 0, 0], ["Ge", "4e", 0, 0.6899, 0.25], ["O", "4e", 0, 0.0608, 0.25], ["O", "8f", 0.0832, 0.206, 0.6162], ["O", "8f", 0.1976, 0.4182, 0.895]], "relaxed_in": "r²SCAN", "starting_structure": "a calculated one from the Alexandria database"}, "values": {"refractive_index_at_long_wavelengths": 2.08, "electronic_permittivity": 4.32, "refractive_index_at_589_nm": 2.16, "refractive_index_at_589_nm_by_polarisation": {"at 24° from a": 2.14, "at 23° from b": 2.15, "at 15° from c": 2.19}, "birefringence_at_long_wavelengths": 0.053, "birefringence_at_589_nm": 0.052, "abbe_number": null, "onset_of_direct_absorption_at_1_per_μm_eV": 2.63, "onset_above_band_gap_eV": 0.06, "onset_of_direct_absorption_at_10_per_μm_eV": 4.23, "direct_absorption_at_589_nm_per_μm": 0, "efficiency_of_an_ideal_solar_cell_0.5_μm_thick_by_direct_absorption_percent": 8.8}, "ground_state": {"method": "r²SCAN", "program": "dft", "energy_above_hull_meV_per_atom": 62, "magnetic_order": "antiferromagnetic"}, "notes_on_the_results": {"notes": ["Every transition is moved up by 1.40 eV, which makes the least direct gap 2.56 eV, as in HSE06. That is also its band gap.", "The transition across r²SCAN's least direct gap is forbidden or nearly so: its Kane energy 2|p|²/m is under 0.01 eV. No transition at that point up to 3.0 eV higher has a mean Kane energy of 1 eV.", "The polarisations' onsets lie close together: their spread, from where one reaches 1 per μm to where all do, is 0.05 eV.", "Up to 10 eV, the mean ε₂, smoothed by 0.1 eV, has peaks of 0.31 at 2.7 eV, 2.7 at 5.1 eV, 4.7 at 6.6 eV and 5.5 at 7.7 eV.", "The mean index rises by 0.1038 from 656 to 486 nm, for an Abbe number of 11.2, which doesn't count, since the crystal absorbs at or near those wavelengths.", "Sunlight (AM1.5G) offers 5.5 mA/cm² above the band gap of 2.56 eV, of which a film 500 nm thick on a mirror, with no reflection at its front, absorbs 4.3. With only the radiative loss of a perfect absorber with that gap, a film's efficiency would be 8.8%. That is as uncertain as the absorption near the edge.", "The shift exceeds the gap that it corrects, so the strength of the absorption near the edge is uncertain. Where that absorption is strong, the index is uncertain too, even at long wavelengths. In a magnet one shift for all transitions is crude, and those within an ion's own shell, which colour many such crystals, are missing. With Tl and Np, spin–orbit coupling could lower the edge by anything from almost nothing to about 1.2 eV, and no value from this spectrum is corrected for that. If p, d or f levels of Tl and Np form a band edge, spin–orbit coupling mixes them, which can brighten a weak or forbidden transition, though not one that parity forbids. r²SCAN misplaces the f levels of Np, so the transitions from or to them are unreliable."]}, "run_times": {"this_property": ["HSE06 single point with band energies, 2 runs (32 atoms, 18 k-points, bands at 8 k-points, spin-polarised): 23 to 32 min each on 32 vCPUs (Intel Xeon).", "PBEsol+U single point, 2 runs (32 atoms, 6 k-points, spin-polarised): 36 s to 2.4 min each on 4 vCPUs (Intel Xeon).", "PBEsol+U search for the lowest filling of the orbitals (32 atoms, 6 k-points, spin-polarised, light settings): 4.0 min on 4 vCPUs (Intel Xeon).", "r²SCAN single point with independent-particle optics, 2 runs (32 atoms, 90 k-points, spin-polarised): 8.0 min (1 k-point for the optics, 91 empty bands) and 86 min (154 empty bands, k·p interpolation between the k-points) on 16 vCPUs (Intel Xeon).", "Together these used 55 vCPU-hours."]}}